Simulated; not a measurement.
{"formula": "MgZr3Ru2", "space_group": "P4/mmm", "property": "electric field gradients and quadrupole couplings", "method": {"name": "r²SCAN", "program": "dft", "known_error": "In our tests on 74 crystals, 83 quadrupole couplings of various elements lay typically 10% from the measured ones, and within 25% four times in five, though small ones can be far off."}, "notes": ["The gradients are for atoms at rest. Vzz is the tensor's principal value of largest size. A coupling is the size of eQVzz/h, for the isotope's tabulated quadrupole moment Q (Stone, IAEA, INDC(NDS)-0833, 2021). A site's number counts its element's sites in the structure's order."], "caution": "Some of these results are doubtful; see the notes after them.", "values": {"sites": {"Mg": {"Vzz_1e21_V_per_m2": 1.69, "asymmetry": 0.0, "Vzz_axis": "along c", "isotope": "25Mg", "quadrupole_coupling_size_MHz": 8.11, "highest_NQR_line_MHz": 2.43}, "Zr1": {"Vzz_1e21_V_per_m2": -0.37, "asymmetry": 0.0, "isotope": "91Zr", "quadrupole_coupling_size_MHz": 1.56, "highest_NQR_line_MHz": 0.468}, "Zr2": {"Vzz_1e21_V_per_m2": 0.83, "asymmetry": 0.0, "isotope": "91Zr", "quadrupole_coupling_size_MHz": 3.52, "highest_NQR_line_MHz": 1.05}, "Ru": {"Vzz_1e21_V_per_m2": -2.64, "asymmetry": 0.0, "isotope": "101Ru", "quadrupole_coupling_size_MHz": 29.3, "highest_NQR_line_MHz": 8.8}}}, "structure": {"cell": {"a": 3.296, "c": 10.3}, "sites": [["Mg", "1a", 0, 0, 0], ["Zr", "1d", 0.5, 0.5, 0.5], ["Zr", "2h", 0.5, 0.5, 0.1878], ["Ru", "2g", 0, 0, 0.3414]], "relaxed_in": "r²SCAN", "starting_structure": "a calculated one from the Alexandria database"}, "ground_state": {"method": "r²SCAN", "program": "dft", "energy_above_hull_meV_per_atom": 63, "magnetic_order": "none"}, "notes_on_the_results": {"notes": ["At Zr1, Zr2 and Ru, a coarser mesh of k-points may change the gradient by up to a quarter, or by 0.04 × 10²¹ V/m² where it is small."]}, "run_times": {"this_property": ["r²SCAN single point with electric field gradients (6 atoms, 3,528 k-points): 10 s on 16 vCPUs (AMD EPYC).", "r²SCAN single point with electric field gradients (6 atoms, 1,600 k-points): 15 s on 4 vCPUs (AMD EPYC).", "Together these used 3.7 vCPU-minutes."]}}